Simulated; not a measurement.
{"formula": "KUSbO6", "space_group": "Ima2", "property": "spin–orbit splittings at the band edges", "method": {"name": "r²SCAN with spin–orbit coupling", "program": "dft", "known_error": "In our tests on 11 semiconductors with no atom heavier than tellurium, r²SCAN's split-off energies were typically 5% under the measured ones (in Carrier and Wei, arXiv:cond-mat/0403409), while its gaps are usually too narrow, and its spin splittings have had only one test against measurement (Sakano et al., arXiv:1205.3005)."}, "notes": ["The bands, and so the gap, were made self-consistent with spin–orbit coupling, with no atom moved.", "Coordinates of k are in the reciprocal axes of the conventional cell.", "The remaining notes are on the crystal's structure and ground state.", "Where empty 5f levels set the gap, that in r²SCAN can be far narrower than a hybrid functional's, and we haven't tested it against measurement.", "With spin–orbit coupling a gap in r²SCAN is usually too narrow, so it needn't be nearer the real one than the gap without."], "values": {"r²SCAN_gap_without_the_coupling_eV": 2.05, "r²SCAN_gap_with_the_coupling_eV": 1.74, "valence_top_at": "zone-boundary point k = (0, 1, 0)", "conduction_bottom_at": "near k = (0.08, 0.08, 0)", "valence_spin_splitting_meV": 0, "valence_spin_splitting_coefficient_α_eV_Å": "under 0.05", "conduction_spin_splitting_meV": 2, "conduction_spin_splitting_coefficient_α_eV_Å": "under 0.05"}, "structure": {"cell": {"a": 7.385, "b": 10.704, "c": 7.938}, "sites": [["K", "4b", 0.25, 0.1929, 0], ["U", "4b", 0.25, 0.7482, 0.1077], ["Sb", "4a", 0, 0, 0.3553], ["O", "4b", 0.25, 0.0661, 0.3489], ["O", "4b", 0.25, 0.6855, 0.358], ["O", "8c", 0.051, 0.6262, 0.0317], ["O", "8c", 0.0541, 0.6245, 0.676]], "relaxed_in": "r²SCAN", "starting_structure": "a guess, made by putting other elements into another crystal's structure, and relaxing or resizing it with learned potentials"}, "ground_state": {"method": "r²SCAN", "program": "dft", "energy_above_hull_meV_per_atom": 12, "magnetic_order": "none"}, "notes_on_the_results": {"notes": ["Without the coupling, neither edge is a threefold level that lies clear of the other bands, so no split-off energy is given.", "Spins at the valence edge: the band's two branches lie within 1 meV of each other. Near the zone-boundary point k = (0, 1, 0) they have no splitting that is linear in k, or one with a coefficient under 0.05 eV Å. The fit gives about 0.023, which is too small to be resolved here.", "Spins at the conduction edge: the band's two branches lie 2.0 meV apart. The edge lies 0.086 Å⁻¹ from Γ, where time reversal makes them meet, and under 1 meV lower than the band there. Near Γ they have no splitting that is linear in k, or one with a coefficient under 0.05 eV Å. The fit gives about 0.014, which is too small to be resolved here."]}, "run_times": {"this_property": ["r²SCAN+SOC single point with band energies (18 atoms, 3×3×3 k-mesh, with a search for the band edges over many further k-points): 31 s on 16 vCPUs (AMD EPYC)."]}}